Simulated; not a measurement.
{"formula": "WCoIr2", "space_group": "Amm2", "property": "Mössbauer parameters", "of": {"nucleus": "193Ir"}, "method": {"name": "r²SCAN", "program": "dft", "known_error": "These runs use the DFT code's usual PAW data, as the ground state did."}, "notes": ["The hyperfine field rests on the calculated magnetic order, leaves out its orbital and dipolar parts, which can be as large, and isn't given as a value. It has hardly been tested at this nucleus, and may be several times off.", "Spin–orbit coupling is left out, which can move the gradients at and beside W and Ir. In our tests it moved some heavy elements' by next to nothing, and Bi's in Bi₂Se₃ by over half.", "The gradients are those of the magnetic state, whose order, uneven filling of the orbitals or slight distortion can give a site a gradient or an asymmetry that the structure's symmetry forbids.", "The remaining notes are on the crystal's structure and ground state.", "r²SCAN puts the magnetic metals Cr, Fe and Co too low in energy beside many of their compounds, so one that has been made can seem unstable, most of all where that element is among its competing phases.", "r²SCAN can give a metal moments that are too large, or that the real one lacks, and can choose the wrong order."], "caution": "Some of these results are doubtful; see the notes after them.", "values": {"sites": {"Ir1": {"isomer_shift_mm_per_s": 0.81, "quadrupole_splitting_mm_per_s": -1.55, "Vzz_1e21_V_per_m2": -10.0, "asymmetry": 0.06, "Vzz_axis": "along a", "contact_hyperfine_field_T": null}, "Ir2": {"isomer_shift_mm_per_s": 0.84, "quadrupole_splitting_mm_per_s": -0.54, "Vzz_1e21_V_per_m2": -3.25, "asymmetry": 0.73, "Vzz_axis": "along b (towards a neighbouring W)", "contact_hyperfine_field_T": null}, "Ir3": {"isomer_shift_mm_per_s": 0.89, "quadrupole_splitting_mm_per_s": -0.85, "Vzz_1e21_V_per_m2": -5.15, "asymmetry": 0.68, "Vzz_axis": "along a", "contact_hyperfine_field_T": null}}, "mean_isomer_shift_mm_per_s": 0.86}, "structure": {"cell": {"a": 4.315, "b": 5.438, "c": 9.352}, "sites": [["W", "2a", 0, 0, 0], ["W", "2b", 0.5, 0, 0.3301], ["Co", "4d", 0, 0.2468, 0.2488], ["Ir", "2a", 0, 0, 0.4978], ["Ir", "2b", 0.5, 0, 0.8337], ["Ir", "4e", 0.5, 0.2498, 0.5896]], "relaxed_in": "r²SCAN", "starting_structure": "a calculated one from the Open Quantum Materials Database"}, "ground_state": {"method": "r²SCAN", "program": "dft", "energy_above_hull_meV_per_atom": 36, "magnetic_order": "antiferromagnetic"}, "notes_on_the_results": {"notes": ["The parameters are for atoms at rest. Velocities are for the γ ray of 73 keV. The splitting has the sign of eQVzz, for the ground level's tabulated quadrupole moment Q of +751 mb (Stone, IAEA, INDC(NDS)-0833, 2021). A site's number counts its element's sites in the structure's order.", "At Ir1 the calculation gives a contact hyperfine field of size 15.1 T.", "At Ir2, a coarser mesh of k-points changes the quadrupole splitting by 0.03 mm/s.", "At Ir2 the calculation gives a contact hyperfine field of size 5.1 T.", "At Ir3 the calculation gives a contact hyperfine field of size 3.0 T.", "By Löwdin's projections in the DFT code, Ir1's d orbitals hold 7.92 electrons, and dxy + dx²−y² − (dxz + dyz)/2 − dz² is +0.08, with z along the axis of Vzz; Ir2's d orbitals hold 7.93 electrons, and dxy + dx²−y² − (dxz + dyz)/2 − dz² is −0.02, with z along the axis of Vzz; Ir3's d orbitals hold 7.88 electrons, and dxy + dx²−y² − (dxz + dyz)/2 − dz² is −0.04, with z along the axis of Vzz. These counts move charge from anions to cations, so they compare only between sites with like neighbours, and to about 0.03 electron. A positive imbalance makes Vzz more positive, but uneven p orbitals, which aren't counted, often outweigh it.", "The isomer shift is against Ir metal, from the density at the nucleus by a straight line that is fitted to the measured shifts of 7 sites. So few sites make the known error itself unsure, and five of them are complex ions, which we calculated in salts of our own choice."]}, "run_times": {"this_property": ["r²SCAN single point with electric field gradients (16 atoms, 880 k-points, spin-polarised): 2.5 min on 16 vCPUs (Intel Xeon).", "r²SCAN single point with electric field gradients on a coarser k-mesh as a check (16 atoms, 392 k-points, spin-polarised): 74 s on 16 vCPUs (Intel Xeon).", "r²SCAN single point (16 atoms, 432 k-points, spin-polarised): 62 s on 16 vCPUs (AMD EPYC).", "Together these used 76 vCPU-minutes."]}}